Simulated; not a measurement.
{"subject": "Segregation of Si to the coincidence interface of Cu(111) with Ta-terminated WC-type TaN(0001)", "series": ["Guests at the coincidence interface of Cu(111) with Ta-terminated WC-type TaN(0001), in which the guest changes", "Si at the interfaces of Cu (fcc), in which the other material or the faces that meet changes"], "method": "Plane-wave PAW r²SCAN, at a cutoff of 510 eV, with no spin–orbit coupling, zero-point energy or entropy. The periodic cell has 147 sites and one guest for every 0.66 nm² of the interface, 8.8 Å from its images. Its size is fixed, and its second interface, whose atoms are held, is 14.7 Å away across the Cu. The learned potential PET-MAD proposed forms at the interface from 48 starts. r²SCAN relaxed 6 of those forms, mostly the likeliest to be lowest. The perfect crystal, in a cell of 108 sites, was searched likewise. The starts had the guest both on sites and in holes, and an atom that it replaces goes to the perfect crystal. A guest beside a vacancy wasn't tried, and a large one may lie lower there. Nor was it tried on the sites of the TaN or inside that, where it may lie lower. Relaxations ran to 0.015 eV/Å, looser than the program's default, on 6 k-points with a Gaussian smearing of 0.25 eV. Each energy is a single point on 33 k-points, at a smearing of 0.15 eV, with a search for lower electronic states, extrapolated to no smearing. In those the program solves a few k-points and interpolates to the rest, which isn't its default, and the search's trials take a coarser mesh. The other cells' meshes are about as dense. The other methods are such single points on r²SCAN's lowest structures, scaled to their own volume of Cu: PBEsol (480 eV, lengths × 0.9964) and RPBE (480 eV, lengths × 1.0269). Neighbours are an element's atoms up to 1.25 times as far as its nearest. A segregation energy is a form's energy less that of the guest's lowest form in the perfect crystal, so a negative one means that the interface binds it. Whether the guest would dissolve or precipitate isn't tested.", "known_errors": "In our tests on 6 cases at interfaces, twice the area moved the lowest segregation energy by 0.04 eV on average (8% of the mean size, and at most 0.11 eV), and the change in the work of separation by 0.07 eV on average (8% of the mean size, and at most 0.18 eV). Harder searches on other potentials found a form over 0.05 eV lower, in the bulk or at the interface, in none of 20 random cases, and on the faces in 4 of 20. None of those tests had a compound wire or SiO2. ", "lab_check": "Too few measurements could be compared to pass or fail our segregation energies at interfaces. Against the only one, a loosely measured enthalpy at Al's interface with Al₂O₃, r²SCAN bound the guest too weakly, by 57% of the measured size.", "clean_interface": {"method": "r²SCAN", "surface_cells_of_wire_and_partner": [4, 3], "angle_between_their_shortest_lattice_vectors_deg": 30.0, "wire_strain_percent": 0, "partner_principal_strains_percent": [-0.6, -0.6], "wire_thickness_A": 14.7, "partner_thickness_A": 11.0, "wire_atoms_in_a_full_layer": 12, "wire_atoms_added_at_the_interface": 0, "wires_outer_layers": [{"atoms": 12, "spacing_from_the_partners_first_layer_A": 2.31}], "pairs_across_the_interface": {"Cu-N": {"shortest_A": 3.84}, "Cu-Ta": {"shortest_A": 2.54, "within_3.62_A": {"pairs_per_nm2": 54.2, "mean_A": 2.9}}}, "work_of_separation_J_m2": 3.86, "work_of_parting_one_layer_within_the_wire_J_m2": 3.1, "found_by": "learned potentials' searches over translations and the number of the wire's atoms, with the lowest forms relaxed in r²SCAN. The orientation and termination were chosen, and the interface was kept sharp."}, "in_the_perfect_crystal": [{"form": "in place of Cu", "r²SCAN": {"site_without_the_guest": {"neighbours": "12 Cu at a mean 2.53 Å", "Voronoi_volume_A3": 11.4}, "guest_to_neighbours_A": {"Cu": [2.52, 2.52, 2.52, 2.52, 2.52, 2.52, 2.52, 2.52, 2.52, 2.52, 2.52, 2.52]}, "guest_Voronoi_volume_A3": 11.3, "largest_move_of_the_host_A": 0.02, "guest_Bader_charge_e": 0.1}}], "at_the_interface": [{"form": "in place of Cu, 1.1 Å from the plane", "such_places_per_nm2": 4.52, "r²SCAN": {"site_without_the_guest": {"neighbours": "9 Cu at a mean 2.54 Å and 3 Ta at a mean 2.82 Å", "Voronoi_volume_A3": 12.3}, "guest_to_neighbours_A": {"Cu": [2.32, 2.32, 2.32, 2.57, 2.57, 2.58, 2.71, 2.71, 2.72], "Ta": [2.79, 2.79, 2.79]}, "guest_Voronoi_volume_A3": 12.1, "largest_move_of_the_host_A": 0.05, "guest_Bader_charge_e": -0.18, "segregation_energy_eV": -0.58}}, {"form": "in place of Cu, 1.2 Å from the plane (the roomiest site)", "such_places_per_nm2": 13.55, "r²SCAN": {"site_without_the_guest": {"neighbours": "9 Cu at a mean 2.54 Å and 3 Ta at a mean 2.93 Å", "Voronoi_volume_A3": 12.6}, "guest_to_neighbours_A": {"Cu": [2.3, 2.46, 2.49, 2.5, 2.56, 2.58, 2.58, 2.68, 2.76], "Ta": [2.58, 2.99, 2.99]}, "guest_Voronoi_volume_A3": 12.5, "largest_move_of_the_host_A": 0.2, "guest_Bader_charge_e": -0.19, "segregation_energy_eV": -0.31}}, {"form": "in place of Cu, 3.2 Å from the plane", "such_places_per_nm2": 13.55, "r²SCAN": {"site_without_the_guest": {"neighbours": "12 Cu at a mean 2.53 Å", "Voronoi_volume_A3": 11.5}, "guest_to_neighbours_A": {"Cu": [2.46, 2.47, 2.5, 2.51, 2.51, 2.52, 2.53, 2.53, 2.55, 2.55, 2.58, 2.59]}, "guest_Voronoi_volume_A3": 11.4, "largest_move_of_the_host_A": 0.03, "guest_Bader_charge_e": 0.08, "segregation_energy_eV": -0.08}}, {"form": "in place of Cu, 3.2 Å from the plane (the tightest site)", "such_places_per_nm2": 4.52, "r²SCAN": {"site_without_the_guest": {"neighbours": "12 Cu at a mean 2.53 Å", "Voronoi_volume_A3": 11.5}, "guest_to_neighbours_A": {"Cu": [2.46, 2.46, 2.46, 2.52, 2.53, 2.53, 2.53, 2.53, 2.53, 2.57, 2.57, 2.57]}, "guest_Voronoi_volume_A3": 11.3, "largest_move_of_the_host_A": 0.04, "guest_Bader_charge_e": 0.09, "segregation_energy_eV": -0.05}}, {"form": "interstitial, 1.1 Å from the plane", "such_places_per_nm2": 4.52, "r²SCAN": {"nearest_site_of_the_clean_cell_A": 1.47, "guest_to_neighbours_A": {"Cu": [2.25, 2.25, 2.25, 2.59, 2.6, 2.6, 2.63, 2.63, 2.63], "Ta": [2.8, 2.81, 2.81]}, "guest_Voronoi_volume_A3": 11.6, "largest_move_of_the_host_A": 0.81, "guest_Bader_charge_e": -0.02, "segregation_energy_eV": 0.16}}, {"form": "near a site of Cu, whose atom it has pushed into a hole, 0.9 Å from the plane", "such_places_per_nm2": 13.55, "r²SCAN": {"site_without_the_guest": {"neighbours": "9 Cu at a mean 2.54 Å and 3 Ta at a mean 2.93 Å", "Voronoi_volume_A3": 12.6}, "guest_off_that_site_A": 0.65, "guest_to_neighbours_A": {"Cu": [2.29, 2.29, 2.36, 2.38, 2.4, 2.44], "Ta": [2.64, 2.67, 2.84]}, "guest_Voronoi_volume_A3": 11.7, "largest_move_of_the_host_but_for_the_pushed_atom_A": 0.87, "guest_Bader_charge_e": -0.15, "segregation_energy_eV": 0.29}}], "lowest_form": {"segregation_energy_eV": {"r²SCAN": -0.58, "PBEsol": -0.5, "RPBE": -0.54}, "agreement": "The methods agree on the sign. In r²SCAN, PBEsol and RPBE the interface binds the guest. They span 0.08 eV, or 14% of the largest."}, "cohesion": {"method": "The cell is parted between its two materials by 13 Å of vacuum, with a dipole correction, and relaxed. The change in the work of separation is the guest's energy on the faces less that in its lowest form at the interface (Rice and Wang's measure), so a positive one strengthens it and a negative one embrittles it. This is ideal brittle parting, with no plasticity, and it matters only as far as the guest gathers there. r²SCAN relaxed 6 of the potential's forms on the faces. The two materials stay joined at the cell's second interface.", "lab_check": "This sort missed its lab check, of the sign of a guest's effect on adhesion. With the guest in the lowest form that counted on either face, r²SCAN (in some cases r²SCAN+rVV10) had the right sign in 12 of 13 cases where it lowers a measured adhesion, and in 6 of 11 where it raises one (3 of 11 before we found values on oxides' faces unsound, and stopped counting them). With the guest kept on the wire's face those were 9 of 13 and 9 of 11. Most of the measurements are loose, and a bare face can be far more reactive than a real one.", "doubts": ["Some of these results are doubtful; see the notes after them."], "with_the_guest_on_the_face_of_the_wire": {"form": "in place of Cu, in the outermost plane of the face of Cu", "r²SCAN": {"site_without_the_guest": {"neighbours": "9 Cu at a mean 2.52 Å"}, "guest_to_neighbours_A": {"Cu": [2.5, 2.5, 2.5, 2.5, 2.5, 2.5, 2.54, 2.54, 2.54]}, "largest_move_of_the_host_A": 0.06, "guest_Bader_charge_e": 0.0, "change_in_work_function_eV": -0.01, "segregation_energy_eV": -0.45}, "change_in_work_of_separation_eV_per_guest": {"r²SCAN": 0.13, "PBEsol": 0.1, "RPBE": 0.24}, "at_this_coverage": {"r²SCAN": {"percent_of_the_clean_work": 0.8}}}, "with_the_guest_on_the_face_of_the_other_material": {"form": "added, 1.9 Å beyond the outermost plane of the face of TaN", "r²SCAN": {"guest_to_neighbours_A": {"Ta": [2.58, 2.58, 2.58], "N": [3.39]}, "largest_move_of_the_host_A": 0.04, "guest_Bader_charge_e": -0.72, "change_in_work_function_eV": 0.09, "segregation_energy_eV": -0.41}, "change_in_work_of_separation_eV_per_guest": {"r²SCAN": 0.17, "PBEsol": 0.35}, "at_this_coverage": {"r²SCAN": {"J_m2": 0.04, "percent_of_the_clean_work": 1.1}}}, "notes_on_the_results": {"doubts": ["In r²SCAN, on the faces, the cell without the guest is magnetic, which may be an artefact.", "The clean Cu parts more easily within itself, so this isn't where the joint would break, and its own atoms may also gain by staying on the other face."]}}, "structure": {"about": "The lowest form at the interface, relaxed in r²SCAN, in Å, from the guest outwards. The interface is normal to z.", "cell": [[7.585, 4.379, 0.0], [-7.585, 4.379, 0.0], [0.0, 0.0, 25.724]], "atoms": "Si 0.00 0.00 0.00; Cu -1.15 2.01 -0.05; Cu -1.15 -2.01 -0.05; Cu 2.32 -0.01 -0.05; Cu -1.28 0.68 -2.13; Cu 0.05 -1.45 -2.13; Cu 1.23 0.77 -2.13; Cu -2.71 -0.01 -0.07; Cu 1.36 2.35 -0.07; Cu 1.37 -2.35 -0.07; Ta 0.82 -1.43 2.24; Ta 0.82 1.44 2.24; Ta -1.66 0.01 2.24; Cu -2.54 -1.47 -2.15; Cu 0.00 2.94 -2.15; Cu 2.55 -1.47 -2.15; N 1.69 0.00 3.71; N -0.85 -1.46 3.71; Ta 3.40 0.00 2.26; N -0.85 1.47 3.71; Ta -1.71 -2.95 2.26; Ta -1.71 2.96 2.26; Cu -2.47 2.92 -2.14; Cu -1.29 -3.60 -2.14; Cu 3.89 -2.03 -0.07; Cu 3.77 0.68 -2.14; Cu 3.89 2.03 -0.07; Cu -3.82 0.76 -2.15; Cu -1.26 -0.74 -4.20; Cu -0.01 1.46 -4.20; Cu 1.27 -0.72 -4.20; Ta -4.23 -1.44 2.24; Ta -4.23 1.44 2.24; N 1.68 -2.91 3.71; N 1.68 2.92 3.71; N -3.37 0.01 3.71; Cu -5.05 0.00 -0.04; Cu 5.06 0.00 -0.02; Cu 0.00 -2.91 -4.20; Cu -2.52 1.46 -4.20; Cu 2.53 1.46 -4.20; Ta 0.84 -1.46 5.14; Ta 0.84 1.46 5.14; Ta -1.69 0.00 5.14; Cu -5.01 -1.45 -2.15; Cu -3.78 -0.72 -4.21; Cu 2.52 -2.92 -4.21; Cu 1.27 3.64 -4.21; Cu 3.80 -0.74 -4.21; N 4.20 -1.46 3.72; N 4.20 1.47 3.72; Ta 3.36 0.00 5.14; Ta -1.69 -2.91 5.14; Ta -1.69 2.92 5.14; Cu 0.00 0.00 -6.28; Cu -6.33 0.69 -2.15; Cu 5.05 1.46 -4.21; Cu 1.26 2.19 -6.27; Cu -1.27 -2.19 -6.27; Cu 1.26 -2.19 -6.27; Cu -1.27 2.19 -6.27; Cu 2.53 0.00 -6.27; Cu -2.52 0.00 -6.27; N 1.68 0.00 6.59; N -0.85 -1.46 6.59; N -0.85 1.46 6.59; Ta -4.22 -1.46 5.14; Ta -4.22 1.46 5.14; Ta -6.72 0.00 2.24; N 1.68 -2.91 6.59; N 1.68 2.92 6.59; N -3.38 0.00 6.59; Cu 7.41 -0.01 -0.07; Cu 6.33 -0.72 -4.21; Cu 3.79 2.19 -6.27; Cu 0.00 -4.38 -6.27; Cu -3.79 2.19 -6.27; N 6.74 0.00 3.72; N 4.21 -1.46 6.59; N 4.21 1.46 6.59; Cu -5.06 0.00 -6.27; Cu 5.06 0.00 -6.28; Ta 0.84 -1.46 8.04; Ta 0.84 1.46 8.04; Ta -1.69 0.00 8.04; Cu -0.01 -1.46 -8.34; Cu 1.27 0.72 -8.34; Cu -1.26 0.74 -8.34; Ta -6.75 0.00 5.14; Ta 3.37 0.00 8.04; Ta -1.69 -2.92 8.04; Ta -1.69 2.92 8.04; Cu 2.52 -1.46 -8.34; Cu 0.00 2.92 -8.34; Cu -2.53 -1.46 -8.34; Cu 2.52 2.92 -8.33; Cu 1.27 -3.64 -8.34; Cu -3.79 0.72 -8.34; Cu 3.79 0.74 -8.34; Ta -4.22 -1.46 8.04; Ta -4.22 1.46 8.04; N 6.74 0.00 6.59; N 1.69 0.00 9.46; N -0.85 -1.46 9.46; N -0.85 1.47 9.46; Cu 5.04 -1.46 -8.34; N 1.68 -2.91 9.46; N 1.68 2.92 9.46; N -3.37 0.00 9.46; N 4.21 -1.46 9.46; N 4.21 1.47 9.46; Cu 6.32 0.73 -8.34; Ta -6.75 0.00 8.04; Cu 1.24 -0.76 -10.40; Cu -1.28 -0.69 -10.40; Cu 0.03 1.46 -10.40; Cu 0.00 -2.92 -10.41; Cu 2.52 1.46 -10.41; Cu -2.53 1.46 -10.41; Ta 0.82 -1.43 10.93; Ta 0.83 1.44 10.93; Ta -1.67 0.00 10.93; Cu 3.77 -0.69 -10.40; Cu -1.29 3.62 -10.40; Cu -2.49 -2.92 -10.40; Cu -3.82 -0.76 -10.40; Ta 3.39 0.00 10.93; Ta -1.70 -2.94 10.93; Ta -1.70 2.95 10.93; N 6.74 0.00 9.46; Cu -5.02 1.46 -10.40; Ta -4.23 -1.43 10.93; Ta -4.23 1.44 10.93; Cu -6.34 -0.69 -10.40; Cu -0.01 0.00 -12.52; Cu 2.35 0.01 -12.48; Cu -1.18 -2.04 -12.48; Cu -1.19 2.04 -12.48; Cu 1.34 -2.34 -12.48; Cu 1.35 2.34 -12.48; Cu -2.71 0.01 -12.48; Ta -6.72 0.00 10.93; Cu 3.87 2.04 -12.48; Cu 3.88 -2.04 -12.48; Cu 5.05 0.00 -12.52; Cu -5.06 0.00 -12.52; Cu 7.41 0.01 -12.48"}, "run_times": ["relaxations with the learned potential PET-MAD, which propose the guest's sites, 3 runs (108 to 147 atoms): 118 to 255 s each on 16 vCPUs (AMD EPYC, Intel Xeon).", "r²SCAN relaxation, 4 runs (108 to 109 atoms): 95 to 189 s each on 8 vCPUs (AMD EPYC, Intel Xeon).", "r²SCAN single point, with a search for lower electronic states, in the DFT code, 10 runs (108 to 148 atoms): 36 to 220 s each on one H200.", "r²SCAN single point, with a search for lower electronic states, in the DFT code (108 atoms): 763 s on 16 vCPUs (Intel Xeon).", "PBEsol stresses of the perfect crystal, for its lattice, in the DFT code (1 atoms): 4 s on 16 vCPUs (AMD EPYC).", "PBEsol single point, with a search for lower electronic states, in the DFT code, 5 runs (108 to 147 atoms): 22 to 85 s each on one H200.", "RPBE stresses of the perfect crystal, for its lattice, in the DFT code (1 atoms): 5 s on 16 vCPUs (AMD EPYC).", "RPBE single point, with a search for lower electronic states, in the DFT code, 4 runs (108 to 147 atoms): 25 to 85 s each on one H200.", "RPBE single point, with a search for lower electronic states, in the DFT code, 2 runs (108 to 148 atoms): 30 to 53 s each on one H100.", "r²SCAN relaxation, in which at least one calculation stopped for want of memory, 10 runs: 454 to 2,442 s each on 8 vCPUs (AMD EPYC, Intel Xeon).", "r²SCAN relaxation, 13 runs (147 to 148 atoms): 213 to 2,187 s each on 16 vCPUs (AMD EPYC, Intel Xeon).", "r²SCAN relaxation, 5 runs (147 atoms): 13 to 25 s each on one H200.", "PBEsol single point, with a search for lower electronic states, in the DFT code, 2 runs (147 to 148 atoms): 542 to 1,029 s each on 16 vCPUs (AMD EPYC).", "RPBE single point, with a search for lower electronic states, in the DFT code (147 atoms): 888 s on 16 vCPUs (AMD EPYC).", "r²SCAN single point, with a search for lower electronic states, in the DFT code, in which at least one calculation stopped for want of memory (147 atoms): 4,611 s on 16 vCPUs (AMD EPYC).", "r²SCAN single point, with a search for lower electronic states, in the DFT code (148 atoms): 3,677 s on 32 vCPUs (Intel Xeon)."]}